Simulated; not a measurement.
{"formula": "Hf3Pt4Zn2", "space_group": "C2/m", "property": "relaxed structure and formation energy", "method": {"name": "r²SCAN", "program": "our DFT code", "known_error": "On alloys and other crystals with few anions or none in our tests, it missed measured formation enthalpies by 0.05 eV per atom and volumes by 1.5% on average. Its competing phases and elements may have used any of our builds. Put on one zero, their energies agreed within 0.13 meV per atom in nine of ten, but about one magnetic run in fifty ended in another state."}, "notes": ["A learned potential took the relaxation's first steps, and DFT finished it. No distortion of lower symmetry was looked for, except any that an order of spins or orbitals brings, so the crystal may be unstable against one.", "The values with spin–orbit coupling rest on a further run, with no atom moved. All the others leave it out. In our tests on six compounds, our DFT code and VASP differed by 0.01 eV per atom on average in the coupling's effect on the formation energy.", "The hull is built from a list of measured and predicted phases of these elements, in the same method. Most of those were relaxed by a learned potential and then loosely by DFT, which in a few left the potential's cell as it was.", "In our tests the cohesive energies of 22 transition metals missed by 0.4 eV per atom on average, and a compound carries its elements' errors in proportion.", "The states at the Fermi level are averaged over about 0.1 eV.", "A label such as Hf1 counts that element's sites, in the structure's order.", "The formation energy is relative to hcp Hf, fcc Pt and hcp Zn.", "Our list of phases has no other structure of this formula, so none was compared."], "structure": {"cell": {"a": 8.109, "b": 4.664, "c": 8.42, "beta": 102.08}, "sites": [["Hf", "2a", 0, 0, 0], ["Hf", "4i", 0.3692, 0, 0.2551], ["Pt", "4i", 0.0452, 0, 0.3303], ["Pt", "4i", 0.3124, 0, 0.9241], ["Zn", "4i", 0.2707, 0, 0.5945]], "relaxed_in": "r²SCAN", "before_relaxation": {"source": "a calculated one from the Alexandria database", "space_group": "C2/m", "cell": {"a": 8.135, "b": 4.689, "c": 8.469, "beta": 100.77}, "sites": [["Hf", "2a", 0, 0, 0], ["Hf", "4i", 0.3709, 0, 0.2528], ["Pt", "4i", 0.0465, 0, 0.3289], ["Pt", "4i", 0.3159, 0, 0.9243], ["Zn", "4i", 0.2704, 0, 0.5937]]}}, "values": {"formation_energy_eV_per_atom": -0.927, "energy_above_hull_meV_per_atom": 87, "cohesive_energy_eV_per_atom": 5.9, "band_gap_eV": 0.0, "states_at_fermi_level_per_eV_per_atom": 0.5, "unenhanced_sommerfeld_coefficient_mJ_per_K2_per_mol_of_atoms": 1.19, "density_g_per_cm3": 15.43, "volume_Å3_per_atom": 17.3, "magnetic_order": "none", "formation_energy_with_spin_orbit_eV_per_atom": -0.913, "band_gap_with_spin_orbit_eV": 0.0, "states_at_fermi_level_with_spin_orbit_per_eV_per_atom": 0.5, "dimensions_of_bonding": 3, "is_polar": false, "nearest_neighbours_Å": {"Pt–Zn": 2.57, "Hf–Pt": 2.73}, "neighbours": {"Hf1": "8 Pt (2 at 2.73, 2 at 2.74 and 4 at 2.78 Å) and 6 Hf (2 at 3.30 and 4 at 3.48 Å)", "Hf2": "7 Pt at 2.73 to 3.25 Å, 4 Zn (1 at 2.93, 2 at 2.99 and 1 at 3.12 Å) and 3 Hf (1 at 3.30 and 2 at 3.48 Å)", "Pt1": "4 Zn (1 at 2.57, 1 at 2.76 and 2 at 2.77 Å), 4 Hf (1 at 2.73, 2 at 2.74 and 1 at 2.83 Å) and 2 Pt at 3.09 and 3.23 Å", "Pt2": "1 Zn at 2.72 Å, 7 Hf at 2.73 to 3.25 Å and 4 Pt (2 at 2.94, 1 at 3.04 and 1 at 3.23 Å)", "Zn": "5 Pt at 2.57 to 2.77 Å, 2 Zn at 2.80 Å and 4 Hf (1 at 2.93, 2 at 2.99 and 1 at 3.12 Å)"}, "lowest_mixture_of_other_formulas": [{"formula": "HfPt2Zn", "space_group": "Pmmn", "share_of_atoms": 0.444, "formation_energy_eV_per_atom": -0.991, "structure_is_from": "OQMD"}, {"formula": "HfPtZn", "space_group": "Cmcm", "share_of_atoms": 0.333, "formation_energy_eV_per_atom": -0.908, "structure_is_by_analogy": true}, {"formula": "HfPt", "space_group": "Cmcm", "share_of_atoms": 0.222, "formation_energy_eV_per_atom": -1.221, "structure_is_from": "the Materials Project"}], "energy_above_that_mixture_meV_per_atom": 87}, "notes_on_the_results": {"notes": ["No lower state came from starting with parallel or opposed spins."]}, "run_times": {"relaxation_and_ground_state": ["The learned potential PET-MAD, first guess at the structure, which DFT may not use (9 atoms): 11 s on 4 vCPUs (AMD EPYC).", "Our DFT code, r²SCAN single point, 5 runs (9 atoms): from 20 s (240 k-points, light settings) to 30 s (64 k-points, spin-polarised) on 4 vCPUs (Intel Xeon), summing to 2.0 min.", "Our DFT code, r²SCAN single point, 9 runs: from 10 s (9 atoms, 240 k-points, spin-polarised, light settings) to 43 s (18 atoms, 120 k-points, spin-polarised, light settings) on 16 vCPUs, summing to 3.5 min.", "Our DFT code, r²SCAN relaxation (9 atoms, 256 k-points, 6 steps): 20 s on 16 vCPUs (Intel Xeon).", "Our DFT code, r²SCAN single point with band energies (9 atoms, 300 k-points, bands at 392 k-points): 18 s on 16 vCPUs (AMD EPYC).", "Our DFT code, r²SCAN single point with density of states (9 atoms, 144 k-points, 1,152-point k-mesh for the density of states): 16 s on 16 vCPUs (AMD EPYC).", "Our DFT code, r²SCAN+SOC single point with density of states (9 atoms, 144 k-points, 1,152-point k-mesh for the density of states): 60 s on 16 vCPUs (Intel Xeon).", "Together these used 96 vCPU-minutes."]}}